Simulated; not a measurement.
{"fragment": "NHN", "formula": "HN2", "face": "Ru(0001)", "about": "Part of a network of reactions for the thermal atomic layer deposition of Ru on itself. The slab was cut from the crystal at rev-vdW-DF2's lattice (a = 2.711, c = 4.276 Å), and is 6.4 Å thick, with its lowest 50% of atoms held. In rev-vdW-DF2's tests of this slab with Cl, CO and an adatom, a finer k-mesh than the energies' moved an energy of adsorption by up to 0.01 eV (0.5%), a wider cell (where the site was the same) by 0.01 eV (0.6%), and more held layers by 0.07 eV (3.3%), where the percentages are of those energies' mean size.", "method": "Plane-wave PAW DFT. rev-vdW-DF2 made the structures and vibrations, from starts that learned potentials proposed, and r²SCAN+rVV10, optB88-vdW and RPBE are single points on those structures. optB88-vdW is close kin to rev-vdW-DF2, so their agreement shows little, and RPBE has no dispersion, so it binds large fragments too weakly. A star marks what is adsorbed. Each fragment is alone in its cell on a clean face, where a film that grows is crowded and rough. Energies are electronic, with no zero-point energy unless they say so. The slab is Ru64, with its lowest 32 atoms held, in a cell of 1.02 nm² by 22.5 Å, with a dipole correction. Its k-mesh is 2×2 shifted for structures and 3×3 shifted for energies, which are extrapolated from a Gaussian smearing of 0.2 eV. Each energy had a search for lower electronic states. rev-vdW-DF2's also tested for a magnet, and the other methods have spin only where it found one. Free molecules and solids were relaxed in rev-vdW-DF2 too, in cells and meshes of their own, and each method has one cutoff for them and the slab. Atoms count as bonded within 1.22 times the sum of their covalent radii plus 0.1 Å, and hollows of different stacking aren't told apart. Wavenumbers are with the slab held still, so by the reduced mass the stretch of a bond to one of its atoms is too low, by up to about half where that atom is much the lighter.", "search": "The learned potential PET-MAD relaxed 40 starts, which were made by docking it at random sites. It then tried 16 changes to the lowest. Another learned potential relaxed 96 more starts. DFT relaxed 4 of the proposed structures.", "known_errors": ["Against 9 binding energies of H, O and small molecules on Ru, Rh and Ir, derived from measurements, the mean absolute error was 0.33 eV (29% of the mean size) in rev-vdW-DF2, 0.49 (43%) in r²SCAN+rVV10, 0.33 (29%) in optB88-vdW and 0.29 (25%) in RPBE. In rev-vdW-DF2, all of them were too strong. RPBE's error is mostly that of NH₃ and two alkanes, which it binds too weakly or not at all. In rev-vdW-DF2, 7 differences between them of over 0.2 eV (0.61 on average) were 25% off, and 100% had the right sign. So rev-vdW-DF2 missed our pass mark (0.2 eV and 25%, with differences under 50% off and 85% right in sign). Trends between faces are barely tested. No measured case had a halogen, a precursor or a large ligand, or was on Mo or a compound.", "A random 75 early fragments were searched again, about three times as hard and from another seed. In rev-vdW-DF2 that found a state over 0.1 eV lower (3% of a mean formation energy) in 6 of them, by at most 0.8 eV. The larger ones among them had had about 50 to 65 starts on PET-MAD, where later ones have 112."], "first_starts_that_became_something_else_on_PET-MAD": {"N2* + H*": 4}, "formation_energy_eV": {"reaction": "2 NH3(g) → NHN* + 2.5 H2(g)", "rev-vdW-DF2": 1.1, "r²SCAN+rVV10": 1.22, "optB88-vdW": 1.1, "RPBE": 1.91, "range": "0.81 eV, 61% of their mean size (0.12 eV without RPBE)", "signs": "agree"}, "in_rev-vdW-DF2": {"bonded": "N to 3 Ru; N to 1 Ru", "bonds_to_the_slab_Å": {"N1–Ru(s)": [2.0, 2.0, 2.09], "N2–Ru(s)": [2.15]}, "own_bonds_Å": {"N1–N2": 1.33, "N2–H3": 1.04}, "bader_charge_e": -0.73, "bader_charges_e": {"N1": -0.6, "N2": -0.5, "H3": 0.36}, "work_function_eV": {"clean": 5.3, "with_it": 5.15}, "d_band_centre_of_the_bonded_atoms_when_clean_eV": -1.46, "largest_move_of_a_slab_atom_Å": 0.12, "wavenumbers_cm-1": "170 246 328 411 479 665 1080 1257 3217", "poses_and_their_eV_above_it_on_the_structures_mesh": [["N to 3 Ru; N to 1 Ru", 0.0], ["N to 2 Ru (×2)", 0.07], ["N to 2 Ru (×2)", 0.09], ["N to 3 Ru; N to 1 Ru", 0.29]], "structure_Å": "N1 0.00 0.00 1.26; N2 0.07 1.04 2.09; H3 -0.84 1.16 2.59; Ru(s) -1.44 -0.74 0.08; Ru(s) 1.43 -0.74 0.08; Ru(s) 0.00 1.70 0.05"}, "run_times": ["a search for a fragment's poses with the learned potential PET-MAD (67 atoms): 154 s on 16 vCPUs (AMD EPYC).", "relaxations with a learned potential, and not DFT (67 atoms): 7 s on one shared H100.", "rev-vdW-DF2 relaxation of a slab, 5 runs (64 to 67 atoms): 29 to 164 s each on 16 vCPUs (AMD EPYC).", "rev-vdW-DF2 single point on a slab, with a search for lower electronic states, 4 runs (64 to 67 atoms): 16 to 310 s each on 16 vCPUs (AMD EPYC).", "r²SCAN+rVV10 single point on a slab, with a search for lower electronic states, 2 runs (64 to 67 atoms): 130 to 159 s each on 16 vCPUs (AMD EPYC).", "optB88-vdW single point on a slab, with a search for lower electronic states, 2 runs (64 to 67 atoms): 32 to 58 s each on 16 vCPUs (AMD EPYC).", "RPBE single point on a slab, with a search for lower electronic states, 2 runs (64 to 67 atoms): 24 to 41 s each on 16 vCPUs (AMD EPYC).", "rev-vdW-DF2 force constants of an adsorbate by finite differences in the DFT code (67 atoms): 267 s on 16 vCPUs (AMD EPYC)."]}